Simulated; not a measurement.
{"formula": "Y4Zr3O12", "space_group": "P-1", "property": "point defect", "of": {"defect": "Y on Zr's site", "site": ["Zr", "2i", 0.1518, 0.6025, 0.3301]}, "method": {"name": "r²SCAN supercell at one k-point, searched from several starting structures in PBEsol, corrected for its size, and set against HSE06's band edges", "program": "VASP 6.6.1, with our DFT code for the band edges and the permittivity, and pydefect 0.10.1 for the correction", "known_error": "This sort of defect wasn't checked systematically, but donors' levels deeper than 0.1 eV were 0.4 eV from measured ones on average, and anion vacancies' 0.6 eV, and localised holes were up to 0.8 eV too deep; formation energies were 0.5 eV off for Schottky and Frenkel pairs, nearly all in halides, and a like calculation of neutral oxygen vacancies was 0.8 eV off."}, "notes": ["The remaining notes are on the crystal's structure and ground state.", "The gap in r²SCAN is typically 20 to 30% too narrow, by our tests."], "caution": "Some of these results are doubtful; see the notes after them.", "values": {"host_band_gap_eV": 5.83, "stable_charges": [1, 0, -1], "transition_levels": [{"charges": "+1/0", "above_valence_band_eV": null, "below_conduction_band_eV": null}, {"charges": "0/-1", "above_valence_band_eV": 1.0, "below_conduction_band_eV": 4.83, "kind": "hole localised at the defect"}], "formation_energy_with_fermi_level_at_valence_band_top_eV": {"+1": 0.81, "0": 1.39, "-1": 2.4}, "formation_energy_with_fermi_level_in_mid_gap_eV": -0.52, "growth_for_these_energies": {"favours_the_defect": "most", "chemical_potentials_from_elements_at_0_K_eV": {"Y": -8.03, "Zr": -9.24}, "in_equilibrium_with": ["O₂ gas at 1000 K and 1 bar", "solid Y₂O₃ from the Materials Project"]}, "opposite_growth": {"chemical_potentials_from_elements_at_0_K_eV": {"Y": -1.53, "Zr": -0.31}, "in_equilibrium_with": ["solid Y₂Zr₄O₁₁ from our own calculations", "solid ZrO (structure by analogy)"], "adds_to_formation_energy_eV": 2.44}, "unpaired_electrons": {"+1": 0, "0": 1, "-1": 0}, "capture_of_a_carrier": {"charge_before": 0, "captures": "electron", "zero_phonon_line_eV": 4.82, "relaxation_energy_eV": 1.3, "mean_phonon_energy_meV": 52, "huang_rhys_factor": 24.9, "classical_barrier_to_nonradiative_capture_eV": 2.39, "emission_peak_if_radiative_eV": 3.52, "emission_width_at_300_K_eV": 0.7}}, "structure": {"cell": {"a": 6.318, "b": 6.37, "c": 6.552, "alpha": 99.88, "beta": 98.48, "gamma": 99.61}, "sites": [["Y", "2i", 0.3027, 0.1345, 0.6097], ["Y", "2i", 0.3871, 0.6996, 0.8659], ["Zr", "1a", 0, 0, 0], ["Zr", "2i", 0.1518, 0.6025, 0.3301], ["O", "2i", 0.0224, 0.6788, 0.8823], ["O", "2i", 0.0787, 0.9126, 0.3046], ["O", "2i", 0.1716, 0.4303, 0.5746], ["O", "2i", 0.3138, 0.0662, 0.9406], ["O", "2i", 0.4114, 0.8115, 0.5657], ["O", "2i", 0.4137, 0.5837, 0.1795]], "relaxed_in": "r²SCAN", "starting_structure": "a calculated one from the Materials Project"}, "ground_state": {"method": "r²SCAN", "program": "our DFT code", "energy_above_hull_meV_per_atom": 0, "magnetic_order": "none"}, "notes_on_the_results": {"notes": ["Charges from +3 to −1 were calculated, in a supercell of 76 atoms whose images lie 9.7 Å apart. There, at one mean-value k-point, away from Γ, VASP relaxed 15 defect structures with PBEsol, and then, with r²SCAN, the best at each charge that the defect held. A relaxation stops, often at its first step in the second functional, once it is predicted to gain under 4 meV more in the first or 8 meV in the second, and that gain is counted. One that runs out of steps may have up to 50 meV left. The size correction (after Kumagai and Oba) uses a static permittivity of 17 to 22 by axis. Of two sites it is on the one that is lowest at a charge of −1, by 0.26 eV in PBEsol. Its other charges were started only there, and on another site its levels may differ.", "Aligned by the mean electrostatic potential, HSE06's valence-band top lies 0.75 eV below r²SCAN's, and its conduction-band bottom 0.37 eV above r²SCAN's, whose gap is 4.70 eV with the supercell's settings. Unless it is said below, a deep level stays put while those edges move, so its depth changes by that edge's shift.", "The level (+1/0) isn't settled, since if the localised hole comes out too deep, it comes out too near the valence band. The crossing (+1/−1) doesn't depend on that, and lies 0.80 eV above the valence-band top. At the level (0/−1) the hole is localised on a pair of O that were 2.77 Å apart. Its energy is taken from the orbital that it empties, in the distorted cell with that orbital filled, since r²SCAN would spread it out, and moves with the valence-band top from r²SCAN to HSE06.", "At a charge of −1, it has 6 O at 2.19 to 2.31 Å, where Zr had 6 O at 2.06 to 2.21 Å. At a charge of +1, it has 6 O at 2.19 to 2.23 Å, where Zr had 6 O at 2.06 to 2.21 Å, and 2 O atoms have moved 0.8 to 0.9 Å off their sites, and two O have formed a bond of 1.50 Å. At a charge of 0 the defect has the localised hole. It is shared by two O, which close from 2.77 to 2.45 Å and hold 46% and 30% of its orbital.", "At a charge of 0 the defect can capture an electron from the conduction-band bottom, which frees 4.82 eV. The atoms then move, by 3.3 amu^½ Å in mass-weighted distance, and give 1.30 eV to phonons, so the emission peaks at 3.52 eV. Of that relaxation, 0.32 eV is the correction for the cell's size, mostly for the ions' polarisation beyond it. The motion and its forces are only those within the cell. By the forces that set off that motion, the phonons' mean energy is 52 meV, and so the Huang–Rhys factor is 25. That makes the band 0.61 eV wide at half its height in the cold, and 0.70 eV at 300 K. The two states' parabolas cross 2.4 eV up, which is the classical barrier to capture without light. Any error in HSE06's gap passes into these energies. Stiff modes rule the phonons' mean energy, so the Huang–Rhys factor is a lower bound. The electron is taken from its band's edge, though by this method it first traps itself in this crystal, by 0.49 eV, which would lower the zero-phonon line by as much. In our tests in GaN, this method's emission peaks were 0.15 to 0.9 eV too low.", "By this method a hole also traps itself in the perfect crystal, by 0.74 eV, so no more than the rest of its depth binds it to the defect.", "These numbers aren't settled, and are only for information. Counted from the valence-band top, the runs put the level (+1/0) at 0.59 eV.", "O₂ is taken as no richer than at 1000 K and 1 bar, and all else is at 0 K. With the Fermi level less than 3.43 eV below the conduction-band bottom its energy is below zero, so it would form until it had pushed the Fermi level back.", "The charge 0 is stable by only 0.21 eV, which is within this method's error, so it may not be stable at all. This Y has no valence electron left to give once the defect's charge is −1, so at +1 the further holes are on the host's atoms. Only the nearest neighbours are listed, so longer bonds may be left out. Where Y has a partly filled d shell, its levels are less sure, since r²SCAN misplaces such a shell. HSE06 often makes so wide a gap too narrow, by a few tenths of an eV or, in the widest, by over 2 eV, so levels may lie further from one edge or both than is given, and one just inside the true gap may be missed. The edges' error also passes into the formation energies of charged states, and of those with a shallow or localised carrier."]}, "run_times": {"this_property": ["Our DFT code, r²SCAN single point (19 atoms, 48 k-points): 14 s on 4 vCPUs (Intel Xeon).", "Our DFT code, HSE06 single point with band energies (19 atoms, 3×3×3 k-mesh, bands at 8 k-points): 1.9 min on 16 vCPUs (Intel Xeon).", "Our DFT code, r²SCAN single point with band energies (19 atoms, 100 k-points, bands at 4 k-points): 33 s on 4 vCPUs (Intel Xeon Platinum 8488C).", "Our DFT code, r²SCAN DFPT Γ-point phonons, permittivity and Born charges with their ground state (19 atoms, 48 k-points, further k-points of its own for the field's response): 32 s on 16 vCPUs (AMD EPYC).", "pydefect, finite-size charge corrections, 24 runs: 2 to 4 s each on 4 vCPUs (AMD EPYC), summing to 60 s.", "Its runs, timed or not, include those on the perfect crystal, and any on an element, but not those behind its hull of competing phases."]}}